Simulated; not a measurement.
{"series": "P on Ge's site in different crystals, at a charge of +1, as a scatterer of heat", "what_changes": "the host, in order of its own conductivity", "about": "These values are gathered from the members' own records, and the series may have further members that aren't given here. A pair of members is compared in the methods that have both. The methods disagree on it if two put it in opposite orders, each by more than any stated margin, and it's otherwise too close to tell if one is within that margin. Signs are counted likewise. A percentage is null where the mean size is within the margin. Agreement between methods doesn't show that they're right.", "quantities": [{"quantity": "the thermal resistivity that 1e20 defects per cm³ add at 300 K, in m K/kW", "methods_and_checks": ["Each value is from VASP's force constants in that method, our T-matrix for one defect, and phono3py's Boltzmann equation, with our own sum over the three lowest branches. HSE06 and PBEsol take part of their force constants from r²SCAN, so the three aren't independent. Scattering by free carriers is left out, and for dopants that give them the measured added resistivity is typically four times r²SCAN's. For other impurities r²SCAN's is typically off by a factor of 1.6, either way. Both missed our pass mark of 1.5. Defects nearly always lower the conductivity, so the tally of signs says little here."], "members": [{"member": "rutile GeO2", "r²SCAN": 2.62, "HSE06": 2.65, "PBEsol": 2.9}, {"member": "Ge", "r²SCAN": 2.44, "HSE06": 2.28, "PBEsol": 2.64}, {"member": "ordered SiGe", "r²SCAN": 3.14, "HSE06": 3.09, "PBEsol": 3.41}], "agreement": {"all methods": {"on_each_member's_sign": {"agree": 3, "disagree": 0}, "on_each_pair's_order": {"agree": 3, "disagree": 0}}, "HSE06 against r²SCAN": {"on_each_member's_sign": {"agree": 3, "disagree": 0}, "on_each_pair's_order": {"agree": 3, "disagree": 0}, "mean_difference": -0.06, "mean_absolute_difference_as_percent_of_the_mean_size": 2.9, "mean_absolute_difference_in_changes_between_members_as_percent_of_their_mean_size": 27.1}, "PBEsol against r²SCAN": {"on_each_member's_sign": {"agree": 3, "disagree": 0}, "on_each_pair's_order": {"agree": 3, "disagree": 0}, "mean_difference": 0.25, "mean_absolute_difference_as_percent_of_the_mean_size": 9.1, "mean_absolute_difference_in_changes_between_members_as_percent_of_their_mean_size": 11.4}}}, {"quantity": "the fall in the conductivity, as a mean over directions, at 300 K with 1e20 defects per cm³, in per cent", "methods_and_checks": ["Each value is from VASP's force constants in that method, our T-matrix for one defect, and phono3py's Boltzmann equation, with our own sum over the three lowest branches. HSE06 and PBEsol take part of their force constants from r²SCAN, so the three aren't independent. Scattering by free carriers is left out, and for dopants that give them the measured added resistivity is typically four times r²SCAN's. For other impurities r²SCAN's is typically off by a factor of 1.6, either way. Both missed our pass mark of 1.5. Defects nearly always lower the conductivity, so the tally of signs says little here."], "members": [{"member": "rutile GeO2", "r²SCAN": 12.2, "HSE06": 12.0, "PBEsol": 11.5}, {"member": "Ge", "r²SCAN": 12.4, "HSE06": 12.7, "PBEsol": 11.3}, {"member": "ordered SiGe", "r²SCAN": 28.6, "HSE06": 29.2, "PBEsol": 26.8}], "agreement": {"margin": 1.0, "all methods": {"on_each_member's_sign": {"agree": 3, "disagree": 0}, "on_each_pair's_order": {"agree": 2, "disagree": 0, "too_close_to_tell": 1}}, "HSE06 against r²SCAN": {"on_each_member's_sign": {"agree": 3, "disagree": 0}, "on_each_pair's_order": {"agree": 2, "disagree": 0, "too_close_to_tell": 1}, "mean_difference": 0.233, "mean_absolute_difference_as_percent_of_the_mean_size": 2.1, "mean_absolute_difference_in_changes_between_members_as_percent_of_their_mean_size": 4.9}, "PBEsol against r²SCAN": {"on_each_member's_sign": {"agree": 3, "disagree": 0}, "on_each_pair's_order": {"agree": 2, "disagree": 0, "too_close_to_tell": 1}, "mean_difference": -1.2, "mean_absolute_difference_as_percent_of_the_mean_size": 6.8, "mean_absolute_difference_in_changes_between_members_as_percent_of_their_mean_size": 6.7}}}, {"quantity": "the guest's mean stiffness against being moved alone, as a change in per cent from that of the atom that it replaces", "methods_and_checks": ["Each value is from VASP's force constants in that method, our T-matrix for one defect, and phono3py's Boltzmann equation, with our own sum over the three lowest branches. HSE06 and PBEsol take part of their force constants from r²SCAN, so the three aren't independent. Scattering by free carriers is left out, and for dopants that give them the measured added resistivity is typically four times r²SCAN's. For other impurities r²SCAN's is typically off by a factor of 1.6, either way. Both missed our pass mark of 1.5."], "members": [{"member": "rutile GeO2", "r²SCAN": 0.0, "HSE06": 10.0, "PBEsol": 6.0}, {"member": "Ge", "r²SCAN": -9.0, "HSE06": -7.0, "PBEsol": -8.0}, {"member": "ordered SiGe", "r²SCAN": -7.0, "HSE06": -4.0, "PBEsol": -6.0}], "agreement": {"margin": 2.0, "all methods": {"on_each_member's_sign": {"agree": 2, "disagree": 0, "too_close_to_tell": 1}, "on_each_pair's_order": {"agree": 2, "disagree": 0, "too_close_to_tell": 1}}, "HSE06 against r²SCAN": {"on_each_member's_sign": {"agree": 2, "disagree": 0, "too_close_to_tell": 1}, "on_each_pair's_order": {"agree": 2, "disagree": 0, "too_close_to_tell": 1}, "mean_difference": 5.0, "mean_absolute_difference_as_percent_of_the_mean_size": 93.8, "mean_absolute_difference_in_changes_between_members_as_percent_of_their_mean_size": 88.9}, "PBEsol against r²SCAN": {"on_each_member's_sign": {"agree": 2, "disagree": 0, "too_close_to_tell": 1}, "on_each_pair's_order": {"agree": 2, "disagree": 0, "too_close_to_tell": 1}, "mean_difference": 2.67, "mean_absolute_difference_as_percent_of_the_mean_size": 50.0, "mean_absolute_difference_in_changes_between_members_as_percent_of_their_mean_size": 55.6}}}]}